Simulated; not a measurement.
{"formula": "Mg4Rh3Cu", "space_group": "I4/mmm", "property": "Bader charges", "method": {"name": "r²SCAN, with Bader's analysis of the density", "program": "our DFT code", "known_error": "In our tests on over 100 crystals, our DFT code's and VASP's mean charges of an element differed by 0.01 e in the median, and by about 0.3 e at most, in perchlorates, where our DFT code's match a calculation with all the electrons."}, "notes": ["Sites are numbered by element in the order of the structure's list, and are given only where an element's atoms differ by 0.05 e or more.", "A Bader charge is not an oxidation state: in a salt it's usually smaller, and in an alloy it also counts how the atoms share the space.", "Our own script averages the atoms' charges, and gives any maximum of the density on a bond between two like atoms of a non-metal or metalloid to those atoms.", "Electrons between the atoms, as in an electride, count as an atom's unless the density has a maximum there."], "structure": {"cell": {"a": 4.377, "c": 12.322}, "sites": [["Mg", "8g", 0, 0.5, 0.1276], ["Rh", "2a", 0, 0, 0], ["Rh", "4e", 0, 0, 0.2508], ["Cu", "2b", 0, 0, 0.5]], "relaxed_in": "r²SCAN", "starting_structure": "a calculated one from the Alexandria database"}, "values": {"mean_charges_e": {"Mg": 1.58, "Rh": -1.78, "Cu": -0.96}, "charges_of_unlike_sites_e": {"Rh1": -1.84, "Rh2": -1.76}, "mean_basin_volumes_Å3": {"Mg": 5.3, "Rh": 25.7, "Cu": 20.0}}, "ground_state": {"method": "r²SCAN", "program": "our DFT code", "energy_above_hull_meV_per_atom": 2, "magnetic_order": "none"}, "run_times": {"this_property": ["Our DFT code, r²SCAN single point with Bader charges (8 atoms, 800 k-points): 23 s on 4 vCPUs (AMD EPYC)."]}}